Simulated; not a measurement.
{"formula": "SrAg2SnSe2S2", "space_group": "C2", "property": "lattice thermal conductivity", "of": {"temperature_K": 300}, "method": {"name": "the phonons' Boltzmann equation with three-phonon, four-phonon and isotope scattering, and wave-like tunnelling between branches, on forces from r²SCAN+rVV10", "program": "The DFT code, phono3py 4.13 and FourPhonon 1.3, with our own scripts for the force constants", "known_error": "In our test of r²SCAN near 300 K on 7 crystals with such strongly damped phonons, it was typically a factor of 1.4 from the measured value, and mostly too low."}, "notes": ["Se and S are ordered here on sites with like surroundings, over which a real sample may mix them at random. The conductivity is the ordered model's. Scattering by disorder is left out, so the disordered alloy's may be several times lower, above all where it mixes unlike masses.", "The conductivity is a mean over directions, for the perfect lattice as it is at 0 K, whether or not that survives to this temperature.", "The force constants were fitted to the forces in 178 randomly displaced supercells, with Born charges found by perturbation theory with r²SCAN.", "The strongest bonds set the cubic forces' share, which says little of a loosely held atom.", "The carriers' medians are weighted by the heat that each mode carries, and that of the free path needn't be the product of the other two. These medians follow whichever modes still carry the heat, so more scattering can raise them.", "Branches are counted from the lowest at each wavevector.", "The phonons' mesh has 1,386 wavevectors, and a listed mode's share of the heat is that of all its equivalent wavevectors together. The modes nearest Γ also stand for the longer waves that the mesh misses, so their shares, and those of the lowest frequencies, depend on the mesh. The four-phonon rates are sampled at random, so the lifetime and share of a mode that is scattered mostly that way can be far off.", "Tunnelling between branches is in the conductivity, and is left out of the shares of the heat and of the medians.", "Wavevectors q are in the reciprocal axes of the conventional cell.", "The values leave out spin–orbit coupling.", "The remaining notes are on the crystal's structure and ground state.", "r²SCAN+rVV10 puts Cu's and Ag's filled d levels too high, so such a compound's gap is typically 0.6 to 1.1 eV too narrow, and can close."], "caution": "Some of these results are doubtful; see the notes after them.", "values": {"conductivity_W_per_m_K": 0.53, "conductivity_by_axis_W_per_m_K": {"a": 0.52, "b": 0.47, "c": 0.7}, "principal_conductivities_W_per_m_K": [0.42, 0.47, 0.7], "isotopically_pure_conductivity_W_per_m_K": 0.53, "conductivity_in_100_nm_grains_W_per_m_K": 0.48, "conductivity_by_axis_within_one_100_nm_grain_W_per_m_K": {"a": 0.46, "b": 0.43, "c": 0.62}, "frequency_below_which_heat_is_carried_in_100_nm_grains_cm-1": {"50%": 31, "90%": 114}, "percent_of_heat_by_the_lowest_three_branches_in_100_nm_grains": 69, "lattice_thermal_diffusivity_mm2_per_s": 0.34, "isochoric_heat_capacity_MJ_per_m3_K": 1.58, "heat_carriers": {"median_free_path_nm": 7.4, "median_speed_km_per_s": 1.5, "median_lifetime_ps": 4.8, "percent_of_heat_capacity_that_carries_half_the_heat": 0.81}, "frequency_below_which_heat_is_carried_cm-1": {"50%": 28, "90%": 103}, "percent_of_heat_by_frequency_cm-1": {"0 to 20": 31, "20 to 40": 38, "40 to 60": 13, "60 to 80": 5, "80 to 100": 3, "100 to 120": 3, "120 to 140": 0, "140 to 160": 2, "160 to 180": 1, "over 180": 4}, "percent_of_heat_by_branch": {"1": 21, "2": 27, "3": 25, "4": 4, "5": 3, "6": 2, "7 to 24": 17}, "modes_that_carry_the_most_heat": [{"branch": 3, "at": "q = (1/7, 0, −1/11)", "equivalent_wavevectors": 2, "frequency_cm-1": 19, "speed_km_per_s": 4.0, "lifetime_ps": 21, "percent_of_heat": 4.4}, {"branch": 3, "at": "q = (0, 0, 1/11)", "equivalent_wavevectors": 2, "frequency_cm-1": 22, "speed_km_per_s": 3.8, "lifetime_ps": 15, "percent_of_heat": 3.5}, {"branch": 2, "at": "q = (1/7, 0, 0)", "equivalent_wavevectors": 2, "frequency_cm-1": 11, "speed_km_per_s": 1.6, "lifetime_ps": 53, "percent_of_heat": 2.2}, {"branch": 2, "at": "q = (1/7, 1/9, −1/11)", "equivalent_wavevectors": 4, "frequency_cm-1": 12, "speed_km_per_s": 1.7, "lifetime_ps": 24, "percent_of_heat": 1.7}, {"branch": 3, "at": "q = (1/7, 1/9, −1/11)", "equivalent_wavevectors": 4, "frequency_cm-1": 25, "speed_km_per_s": 3.5, "lifetime_ps": 5.3, "percent_of_heat": 1.7}, {"branch": 3, "at": "q = (0, 1/9, 1/11)", "equivalent_wavevectors": 4, "frequency_cm-1": 28, "speed_km_per_s": 3.5, "lifetime_ps": 5.0, "percent_of_heat": 1.6}, {"branch": 1, "at": "q = (0, 1/9, 0)", "equivalent_wavevectors": 2, "frequency_cm-1": 8, "speed_km_per_s": 1.6, "lifetime_ps": 38, "percent_of_heat": 1.5}, {"branch": 1, "at": "q = (1/7, 0, 0)", "equivalent_wavevectors": 2, "frequency_cm-1": 9, "speed_km_per_s": 1.6, "lifetime_ps": 36, "percent_of_heat": 1.4}], "heat_capacity_weighted_anharmonic_linewidth_percent_of_frequency": 7.6, "cubic_forces_at_classical_thermal_displacements_percent_of_harmonic": 22, "four_phonon_percent_of_heat_carrying_phonons_scattering": 20, "tunnelling_percent_of_conductivity": 32}, "structure": {"cell": {"a": 10.554, "b": 7.187, "c": 7.034, "beta": 131.59}, "sites": [["Ag", "4c", 0.1876, 0, 0.1737], ["Sr", "2a", 0, 0.4975, 0], ["Sn", "2b", 0, 0.0155, 0.5], ["Se", "4c", 0.1779, 0.803, 0.4721], ["S", "4c", 0.1775, 0.2027, 0.8786]], "relaxed_in": "r²SCAN+rVV10", "starting_structure": "a calculated one from the Open Quantum Materials Database"}, "ground_state": {"method": "r²SCAN+rVV10", "program": "dft", "energy_above_hull_meV_per_atom": 25, "magnetic_order": "none"}, "notes_on_the_results": {"notes": ["The direction of the lowest principal value lies 5° from the normal to b and c.", "The conductivity would be 19% higher without four-phonon scattering, and unchanged in the relaxation-time approximation.", "Our own correction for the longest sound waves, which phono3py's mesh samples poorly, gives 9% of the conductivity.", "The grains' walls are taken to scatter every phonon. The conductivity in grains includes 0.17 W/(m K) of tunnelling, which was calculated again with the walls' scattering added to the modes' widths. The values by axis within one grain include tunnelling.", "Tunnelling isn't calculated again for the mean values without four-phonon scattering and with one isotope of each element, but is held at 0.17 W/(m K).", "By the fitted force constants, the lowest optical mode at Γ is 43 cm⁻¹, with 58% of its kinetic energy on Ag, 21% on Se and 16% on Sr; and the lowest mode of the waves that double the cell, at q = (1/2, 1/2, 0), is 29 cm⁻¹, with 79% of its kinetic energy on Ag. Under 40 cm⁻¹ the fit can be off by tens of cm⁻¹, and can hide a weak instability. A mode can be low because its atoms are heavy, so these shares needn't show which atom is held most loosely.", "At 300 K its phonons are strongly damped. Heat then also shifts their frequencies, which is left out, and can change the value by a third or more.", "A separate calculation of its harmonic spectrum, by frozen waves, found no imaginary mode at its own wavevectors."]}, "run_times": {"this_property": ["Drawing of randomly displaced supercells: 2 s on 4 vCPUs (AMD EPYC).", "r²SCAN+rVV10 single point, 182 runs: from 12 s (24 atoms, 32 k-points) to 2.4 min (40 atoms, 72 k-points) on 16 vCPUs, summing to 97 min.", "r²SCAN DFPT permittivity and Born charges with their ground state (8 atoms, 108 k-points, further k-points of its own for the field's response): 72 s on 16 vCPUs (Intel Xeon).", "phono3py and FourPhonon, phonon Boltzmann transport with three-phonon scattering and randomly sampled four-phonon processes, after a fit of force constants to given forces (8 atoms, 1,386 three-phonon q-points): 5.7 min on 16 vCPUs (AMD EPYC).", "Together these used 28 vCPU-hours."]}}